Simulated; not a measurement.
{"series": "Guests making the same hops into vacancies of amorphous Ru₅₀Ti₅₀: hop 2, between sites of Ru", "what_changes": "the guest", "about": "These values are gathered from the members' own records, and the series may have further members that aren't given here. A pair of members is compared in the methods that have both. The methods disagree on it if two put it in opposite orders, each by more than any stated margin, and it's otherwise too close to tell if one is within that margin. Signs are counted likewise. A percentage is null where the mean size is within the margin. Agreement between methods doesn't show that they're right.", "quantities": [{"quantity": "the energy of putting the guest on that site, against both elements, in eV", "methods_and_checks": ["Plane-wave PAW DFT, on paths that a learned potential proposed, in cells of 100 to 120 atoms that learned potentials quenched. The other methods are single points on them, and PBEsol's and RPBE's are scaled to their own volumes. This missed its check. In 14 cases in glasses of metals alone, changes between guests in the main method's mean activation over the host's own atom were set against those in measured activation energies of diffusion (Hahn et al., 1987; Dörner and Mehrer, 1991; Sharma et al., 1994; Faupel et al., 2003). They were off by a mean of 0.28 eV, or 99% of their measured size, and 3 of the 6 over 0.3 eV had the right sign. No barrier, binding, substitution energy or vacancy's energy was checked by itself. Sites differ, and one guest's barriers in one host scatter by a median 60% of their mean."], "members": [{"member": "Li", "r²SCAN": 1.28, "PBEsol": 1.21, "RPBE": 1.15}, {"member": "Be", "r²SCAN": 0.47, "PBEsol": 0.43, "RPBE": 0.44}, {"member": "B", "r²SCAN": 0.41, "PBEsol": 0.33, "RPBE": 0.45}, {"member": "Na", "r²SCAN": 2.97, "PBEsol": 2.99, "RPBE": 2.9}, {"member": "Mg", "r²SCAN": 1.43, "PBEsol": 1.39, "RPBE": 1.31}, {"member": "Al", "r²SCAN": -0.04, "PBEsol": -0.03, "RPBE": -0.05}, {"member": "Si", "r²SCAN": -0.68, "PBEsol": -0.87, "RPBE": -0.66}, {"member": "P", "r²SCAN": -1.35, "PBEsol": -1.52, "RPBE": -1.17}, {"member": "K", "r²SCAN": 5.0, "PBEsol": 4.84, "RPBE": 5.03}, {"member": "Ti", "r²SCAN": 0.77, "PBEsol": 0.64, "RPBE": 0.69}, {"member": "V", "r²SCAN": 0.91, "PBEsol": 0.87, "RPBE": 0.88}, {"member": "Cr"}, {"member": "Mn"}, {"member": "Fe"}, {"member": "Co"}, {"member": "Ni"}, {"member": "Cu", "r²SCAN": 0.64, "PBEsol": 0.55, "RPBE": 0.58}, {"member": "Zn", "r²SCAN": 0.42, "PBEsol": 0.38, "RPBE": 0.45}, {"member": "Ga", "r²SCAN": -0.17, "PBEsol": -0.22, "RPBE": -0.08}, {"member": "Ge", "r²SCAN": -0.35, "PBEsol": -0.52, "RPBE": -0.29}, {"member": "Y", "r²SCAN": 2.08, "PBEsol": 1.88, "RPBE": 1.9}, {"member": "Zr", "r²SCAN": 1.39, "PBEsol": 1.21, "RPBE": 1.23}, {"member": "Nb", "r²SCAN": 1.26, "PBEsol": 1.13, "RPBE": 1.12}, {"member": "Mo", "r²SCAN": 1.18, "PBEsol": 1.02, "RPBE": 1.05}, {"member": "Rh", "r²SCAN": -0.46, "PBEsol": -0.47, "RPBE": -0.45}, {"member": "Pd", "r²SCAN": -0.01, "PBEsol": -0.15, "RPBE": -0.07}, {"member": "Ag", "r²SCAN": 1.41, "PBEsol": 1.2, "RPBE": 1.3}, {"member": "In", "r²SCAN": 1.0, "PBEsol": 0.98, "RPBE": 1.13}, {"member": "Sb", "r²SCAN": 0.42, "PBEsol": 0.28, "RPBE": 0.46}, {"member": "La", "r²SCAN": 2.61, "PBEsol": 2.31, "RPBE": 2.42}, {"member": "Hf", "r²SCAN": 1.33, "PBEsol": 1.17, "RPBE": 1.2}, {"member": "Ta", "r²SCAN": 1.32, "PBEsol": 1.17, "RPBE": 1.17}, {"member": "W", "r²SCAN": 1.49, "PBEsol": 1.3, "RPBE": 1.32}, {"member": "Re", "r²SCAN": 0.68, "PBEsol": 0.64, "RPBE": 0.65}, {"member": "Ir", "r²SCAN": -0.74, "PBEsol": -0.67, "RPBE": -0.67}, {"member": "Pt", "r²SCAN": -0.89, "PBEsol": -0.86, "RPBE": -0.83}, {"member": "Au", "r²SCAN": 0.34, "PBEsol": 0.23, "RPBE": 0.32}, {"member": "Bi", "r²SCAN": 1.7, "PBEsol": 1.5, "RPBE": 1.68}]}, {"quantity": "the guest's binding to the vacancy, positive where they attract, in eV", "methods_and_checks": ["Plane-wave PAW DFT, on paths that a learned potential proposed, in cells of 100 to 120 atoms that learned potentials quenched. The other methods are single points on them, and PBEsol's and RPBE's are scaled to their own volumes. This missed its check. In 14 cases in glasses of metals alone, changes between guests in the main method's mean activation over the host's own atom were set against those in measured activation energies of diffusion (Hahn et al., 1987; Dörner and Mehrer, 1991; Sharma et al., 1994; Faupel et al., 2003). They were off by a mean of 0.28 eV, or 99% of their measured size, and 3 of the 6 over 0.3 eV had the right sign. No barrier, binding, substitution energy or vacancy's energy was checked by itself. Sites differ, and one guest's barriers in one host scatter by a median 60% of their mean."], "members": [{"member": "Li", "r²SCAN": -0.48, "PBEsol": -0.42, "RPBE": -0.41}, {"member": "Be", "r²SCAN": -0.62, "PBEsol": -0.56, "RPBE": -0.53}, {"member": "B", "r²SCAN": -0.35, "PBEsol": -0.27, "RPBE": -0.26}, {"member": "Na", "r²SCAN": -0.03, "PBEsol": 0.07, "RPBE": 0.05}, {"member": "Mg", "r²SCAN": -0.39, "PBEsol": -0.3, "RPBE": -0.32}, {"member": "Al", "r²SCAN": -0.58, "PBEsol": -0.5, "RPBE": -0.5}, {"member": "Si", "r²SCAN": -0.43, "PBEsol": -0.37, "RPBE": -0.36}, {"member": "P", "r²SCAN": -0.1, "PBEsol": -0.06, "RPBE": -0.05}, {"member": "K", "note": "The guest's places with and without the vacancy are 1.4 Å apart, so the difference between two sites might count as binding."}, {"member": "Ti", "r²SCAN": -0.72, "PBEsol": -0.66, "RPBE": -0.67}, {"member": "V", "r²SCAN": -0.5, "PBEsol": -0.64, "RPBE": -0.56}, {"member": "Cr"}, {"member": "Mn"}, {"member": "Fe"}, {"member": "Co"}, {"member": "Ni"}, {"member": "Cu", "r²SCAN": -0.41, "PBEsol": -0.36, "RPBE": -0.32}, {"member": "Zn", "r²SCAN": -0.42, "PBEsol": -0.37, "RPBE": -0.34}, {"member": "Ga", "r²SCAN": -0.39, "PBEsol": -0.33, "RPBE": -0.32}, {"member": "Ge", "r²SCAN": -0.26, "PBEsol": -0.21, "RPBE": -0.2}, {"member": "Y", "note": "The guest's places with and without the vacancy are 2.2 Å apart, so the difference between two sites would count as binding."}, {"member": "Zr", "r²SCAN": -0.21, "PBEsol": -0.14, "RPBE": -0.21}, {"member": "Nb", "r²SCAN": -0.36, "PBEsol": -0.27, "RPBE": -0.35}, {"member": "Mo", "r²SCAN": -0.21, "PBEsol": -0.16, "RPBE": -0.2}, {"member": "Rh", "r²SCAN": 0.02, "PBEsol": 0.01, "RPBE": 0.02}, {"member": "Pd", "r²SCAN": -0.03, "PBEsol": -0.03, "RPBE": -0.01}, {"member": "Ag", "r²SCAN": -0.09, "PBEsol": -0.07, "RPBE": -0.04}, {"member": "In", "r²SCAN": -0.11, "PBEsol": -0.04, "RPBE": -0.05}, {"member": "Sb", "note": "Its record lists a doubt.", "r²SCAN": 0.08, "PBEsol": 0.13, "RPBE": 0.11}, {"member": "La", "note": "The pair falls from its start with hardly any barrier, so that is no resting place."}, {"member": "Hf", "note": "Its record lists a doubt.", "r²SCAN": -0.37, "PBEsol": -0.27, "RPBE": -0.33}, {"member": "Ta", "r²SCAN": -0.53, "PBEsol": -0.41, "RPBE": -0.49}, {"member": "W", "r²SCAN": -0.33, "PBEsol": -0.26, "RPBE": -0.31}, {"member": "Re", "r²SCAN": -0.13, "PBEsol": -0.1, "RPBE": -0.12}, {"member": "Ir", "r²SCAN": 0.06, "PBEsol": 0.04, "RPBE": 0.05}, {"member": "Pt", "r²SCAN": 0.06, "PBEsol": 0.04, "RPBE": 0.06}, {"member": "Au", "note": "Its record lists a doubt.", "r²SCAN": 0.01, "PBEsol": 0.01, "RPBE": 0.03}, {"member": "Bi", "r²SCAN": 0.43, "PBEsol": 0.49, "RPBE": 0.44}]}, {"quantity": "the hop's barrier, in eV", "methods_and_checks": ["Plane-wave PAW DFT, on paths that a learned potential proposed, in cells of 100 to 120 atoms that learned potentials quenched. The other methods are single points on them, and PBEsol's and RPBE's are scaled to their own volumes. This missed its check. In 14 cases in glasses of metals alone, changes between guests in the main method's mean activation over the host's own atom were set against those in measured activation energies of diffusion (Hahn et al., 1987; Dörner and Mehrer, 1991; Sharma et al., 1994; Faupel et al., 2003). They were off by a mean of 0.28 eV, or 99% of their measured size, and 3 of the 6 over 0.3 eV had the right sign. No barrier, binding, substitution energy or vacancy's energy was checked by itself. Sites differ, and one guest's barriers in one host scatter by a median 60% of their mean."], "members": [{"member": "Li", "r²SCAN": 0.42, "PBEsol": 0.39, "RPBE": 0.38}, {"member": "Be", "r²SCAN": 0.64, "PBEsol": 0.56, "RPBE": 0.57}, {"member": "B", "r²SCAN": 0.62, "PBEsol": 0.64, "RPBE": 0.6}, {"member": "Na", "note": "From both sites the guest relaxed to within 1 Å of one place, so it makes no hop between them."}, {"member": "Mg", "r²SCAN": 0.43, "PBEsol": 0.38, "RPBE": 0.38}, {"member": "Al", "r²SCAN": 0.53, "PBEsol": 0.42, "RPBE": 0.44}, {"member": "Si", "r²SCAN": 0.45, "PBEsol": 0.4, "RPBE": 0.42}, {"member": "P", "r²SCAN": 0.42, "PBEsol": 0.43, "RPBE": 0.4}, {"member": "K", "note": "From both sites the guest relaxed to within 1 Å of one place, so it makes no hop between them."}, {"member": "Ti", "r²SCAN": 0.54, "PBEsol": 0.52, "RPBE": 0.49}, {"member": "V", "r²SCAN": 0.76, "PBEsol": 0.72, "RPBE": 0.71}, {"member": "Cr"}, {"member": "Mn"}, {"member": "Fe"}, {"member": "Co"}, {"member": "Ni"}, {"member": "Cu", "r²SCAN": 0.42, "PBEsol": 0.37, "RPBE": 0.35}, {"member": "Zn", "r²SCAN": 0.42, "PBEsol": 0.35, "RPBE": 0.34}, {"member": "Ga", "r²SCAN": 0.4, "PBEsol": 0.32, "RPBE": 0.32}, {"member": "Ge", "r²SCAN": 0.31, "PBEsol": 0.27, "RPBE": 0.25}, {"member": "Y", "note": "From both sites the guest relaxed to within 1 Å of one place, so it makes no hop between them."}, {"member": "Zr", "note": "From both sites the guest relaxed to within 1 Å of one place, so it makes no hop between them."}, {"member": "Nb", "r²SCAN": 0.66, "PBEsol": 0.7, "RPBE": 0.65}, {"member": "Mo", "r²SCAN": 0.86, "PBEsol": 0.83, "RPBE": 0.81}, {"member": "Ru", "r²SCAN": 0.74, "PBEsol": 0.69, "RPBE": 0.67}, {"member": "Rh", "r²SCAN": 0.57, "PBEsol": 0.53, "RPBE": 0.5}, {"member": "Pd", "r²SCAN": 0.33, "PBEsol": 0.32, "RPBE": 0.3}, {"member": "Ag", "note": "From both sites the guest relaxed to within 1 Å of one place, so it makes no hop between them."}, {"member": "In", "r²SCAN": 0.32, "PBEsol": 0.26, "RPBE": 0.25}, {"member": "Sb", "note": "Its record lists a doubt.", "r²SCAN": 0.29, "PBEsol": 0.26, "RPBE": 0.24}, {"member": "La", "note": "The guest hardly rests at its start, as its path rises by under 0.05 eV, on the band or in the single points."}, {"member": "Hf", "note": "Its record lists a doubt.", "r²SCAN": 0.31, "PBEsol": 0.41, "RPBE": 0.35}, {"member": "Ta", "r²SCAN": 0.74, "PBEsol": 0.75, "RPBE": 0.71}, {"member": "W", "r²SCAN": 0.94, "PBEsol": 0.89, "RPBE": 0.87}, {"member": "Re", "r²SCAN": 0.94, "PBEsol": 0.88, "RPBE": 0.85}, {"member": "Ir", "r²SCAN": 0.71, "PBEsol": 0.65, "RPBE": 0.63}, {"member": "Pt", "r²SCAN": 0.44, "PBEsol": 0.4, "RPBE": 0.38}, {"member": "Au", "note": "Its record lists a doubt.", "r²SCAN": 0.21, "PBEsol": 0.19, "RPBE": 0.17}, {"member": "Bi", "note": "From both sites the guest relaxed to within 1 Å of one place, so it makes no hop between them."}]}, {"quantity": "the energy of forming the vacancy beside the guest and making the hop, over that for the host's own atom, in eV", "methods_and_checks": ["Plane-wave PAW DFT, on paths that a learned potential proposed, in cells of 100 to 120 atoms that learned potentials quenched. The other methods are single points on them, and PBEsol's and RPBE's are scaled to their own volumes. This missed its check. In 14 cases in glasses of metals alone, changes between guests in the main method's mean activation over the host's own atom were set against those in measured activation energies of diffusion (Hahn et al., 1987; Dörner and Mehrer, 1991; Sharma et al., 1994; Faupel et al., 2003). They were off by a mean of 0.28 eV, or 99% of their measured size, and 3 of the 6 over 0.3 eV had the right sign. No barrier, binding, substitution energy or vacancy's energy was checked by itself. Sites differ, and one guest's barriers in one host scatter by a median 60% of their mean."], "members": [{"member": "Li", "r²SCAN": 0.16, "PBEsol": 0.12, "RPBE": 0.12}, {"member": "Be", "r²SCAN": 0.51, "PBEsol": 0.42, "RPBE": 0.44}, {"member": "B", "r²SCAN": 0.22, "PBEsol": 0.22, "RPBE": 0.19}, {"member": "Na", "note": "From both sites the guest relaxed to within 1 Å of one place, so it makes no hop between them."}, {"member": "Mg", "r²SCAN": 0.07, "PBEsol": -0.02, "RPBE": 0.03}, {"member": "Al", "r²SCAN": 0.36, "PBEsol": 0.23, "RPBE": 0.27}, {"member": "Si", "r²SCAN": 0.14, "PBEsol": 0.08, "RPBE": 0.11}, {"member": "P", "r²SCAN": -0.23, "PBEsol": -0.2, "RPBE": -0.22}, {"member": "K", "note": "From both sites the guest relaxed to within 1 Å of one place, so it makes no hop between them."}, {"member": "Ti", "r²SCAN": 0.51, "PBEsol": 0.49, "RPBE": 0.5}, {"member": "V", "r²SCAN": 0.52, "PBEsol": 0.67, "RPBE": 0.6}, {"member": "Cr"}, {"member": "Mn"}, {"member": "Fe"}, {"member": "Co"}, {"member": "Ni"}, {"member": "Cu", "r²SCAN": 0.08, "PBEsol": 0.04, "RPBE": 0.0}, {"member": "Zn", "r²SCAN": 0.1, "PBEsol": 0.02, "RPBE": 0.01}, {"member": "Ga", "r²SCAN": 0.05, "PBEsol": -0.04, "RPBE": -0.03}, {"member": "Ge", "r²SCAN": -0.18, "PBEsol": -0.21, "RPBE": -0.22}, {"member": "Y", "note": "From both sites the guest relaxed to within 1 Å of one place, so it makes no hop between them."}, {"member": "Zr", "note": "From both sites the guest relaxed to within 1 Å of one place, so it makes no hop between them."}, {"member": "Nb", "r²SCAN": 0.28, "PBEsol": 0.28, "RPBE": 0.33}, {"member": "Mo", "r²SCAN": 0.33, "PBEsol": 0.29, "RPBE": 0.34}, {"member": "Rh", "r²SCAN": -0.2, "PBEsol": -0.17, "RPBE": -0.19}, {"member": "Pd", "r²SCAN": -0.39, "PBEsol": -0.34, "RPBE": -0.36}, {"member": "Ag", "note": "From both sites the guest relaxed to within 1 Å of one place, so it makes no hop between them."}, {"member": "In", "r²SCAN": -0.31, "PBEsol": -0.39, "RPBE": -0.36}, {"member": "Sb", "note": "Its record lists a doubt.", "r²SCAN": -0.54, "PBEsol": -0.56, "RPBE": -0.53}, {"member": "La", "note": "The guest hardly rests at its start, as its path rises by under 0.05 eV, on the band or in the single points."}, {"member": "Hf", "note": "Its record lists a doubt.", "r²SCAN": -0.07, "PBEsol": -0.01, "RPBE": 0.01}, {"member": "Ta", "r²SCAN": 0.52, "PBEsol": 0.47, "RPBE": 0.53}, {"member": "W", "r²SCAN": 0.53, "PBEsol": 0.46, "RPBE": 0.52}, {"member": "Re", "r²SCAN": 0.32, "PBEsol": 0.3, "RPBE": 0.31}, {"member": "Ir", "r²SCAN": -0.1, "PBEsol": -0.08, "RPBE": -0.08}, {"member": "Pt", "r²SCAN": -0.36, "PBEsol": -0.33, "RPBE": -0.34}, {"member": "Au", "note": "Its record lists a doubt.", "r²SCAN": -0.54, "PBEsol": -0.51, "RPBE": -0.53}, {"member": "Bi", "note": "From both sites the guest relaxed to within 1 Å of one place, so it makes no hop between them."}]}]}